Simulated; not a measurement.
{"formula": "NbRh2Pt", "space_group": "P4/mmm", "property": "plasma frequency and Fermi velocity", "method": {"name": "r²SCAN", "program": "The DFT code and BoltzTraP2 26.3.1", "known_error": "In our tests on 28 metals, its plasma frequencies missed the measured ones by 13% in the median and were mostly too high, most of all in the magnets Fe and FeSn, at 1.7 and 2.6 times the measured."}, "notes": ["BoltzTraP2 interpolated the bands from 320 irreducible k-points. The sums over the Fermi surface are at 300 K, without spin–orbit coupling. The plasma frequency is Drude's, unscreened. All electrons are taken to have one mean free path λ, which isn't calculated. Correlations that make electrons heavier are left out."], "structure": {"cell": {"a": 3.931, "c": 3.835}, "sites": [["Nb", "1a", 0, 0, 0], ["Rh", "2e", 0, 0.5, 0.5], ["Pt", "1c", 0.5, 0.5, 0]], "relaxed_in": "r²SCAN", "starting_structure": "a calculated one from the Open Quantum Materials Database"}, "values": {"plasma_frequency_eV": 4.82, "rms_fermi_velocity_1e5_m_per_s": 4.21, "resistivity_times_mean_free_path_1e-16_ohm_m2": 10.3, "lowest_plasma_frequency_eV": 4.68, "highest_plasma_frequency_eV": 4.88, "resistivity_times_mean_free_path_along_best_axis_1e-16_ohm_m2": 9.96, "resistivity_times_mean_free_path_along_worst_axis_1e-16_ohm_m2": 10.9}, "ground_state": {"method": "r²SCAN", "program": "dft", "energy_above_hull_meV_per_atom": 0, "magnetic_order": "none"}, "notes_on_the_results": {"notes": ["The plasma frequency is 4.88 eV in the ab plane and 4.68 along c, with a root mean square of 4.82. On their own k-mesh, these sums have 0.74 states per eV and atom at the Fermi level.", "The resistivity times λ is 9.96 × 10⁻¹⁶ Ω m² in the ab plane and 10.9 along c, with a harmonic mean of 10.3."]}, "run_times": {"this_property": ["r²SCAN single point with band energies, 3 runs (4 atoms, 686 k-points): from 8 s (bands at 128 k-points) to 10 s (bands at 320 k-points) on 4 vCPUs (AMD EPYC), summing to 28 s.", "BoltzTraP2, band interpolation and Boltzmann transport, 2 runs (4 atoms, 6 bands): 10 s (128 irreducible k-points) and 16 s (320 irreducible k-points) on 4 vCPUs (AMD EPYC).", "Together these used 3.6 vCPU-minutes."]}}